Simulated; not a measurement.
{"formula": "MgTe", "space_group": "F-43m", "property": "point defect", "of": {"defect": "Pr on Mg's site"}, "method": {"name": "HSE06 supercell at one k-point, with the atoms held where r²SCAN+rVV10 left them after a search in PBEsol, and corrected for its size, with the 4f electrons of Pr held in the core, as many as Pr³⁺ has", "program": "VASP 6.6.1, with our DFT code for the band gap and the permittivities, and pydefect 0.10.1 for the correction", "known_error": "This sort of defect wasn't checked systematically, but donors' levels deeper than 0.1 eV were 0.3 eV from measured ones on average, and anion vacancies' 0.5 eV; any level at which the 4f shell of Pr gains or loses an electron is missing, and so is any charge that needs one."}, "notes": ["Charges from +1 to −3 were calculated, in a supercell of 54 atoms whose images lie 13.7 Å apart. There, at one mean-value k-point, away from Γ, VASP relaxed 18 defect structures with PBEsol, and then, with r²SCAN+rVV10, the best at each charge that the defect held. A relaxation stops, often at its first step in the second functional, once it is predicted to gain under 4 meV more in the first or 8 meV in the second, and that gain is counted. One that runs out of steps may have up to 50 meV left. The size correction (after Kumagai and Oba) uses a static permittivity of 7.2.", "The 4f electrons of Pr are held in the core, so any band edge, level or trapping that they would bring is left out.", "Only the nearest neighbours are listed, so longer bonds may be left out.", "The remaining notes are on the crystal's structure and ground state.", "The gap in r²SCAN+rVV10 is typically 20 to 30% too narrow, by our tests.", "With spin–orbit coupling a gap in r²SCAN+rVV10 is usually too narrow, so it needn't be nearer the real one than the gap without."], "caution": "Some of these results are doubtful; see the notes after them.", "values": {"host_band_gap_eV": 3.33, "stable_charges": null, "transition_levels": [{"charges": "+1/0", "above_valence_band_eV": null, "below_conduction_band_eV": null}, {"charges": "0/-1", "above_valence_band_eV": null, "below_conduction_band_eV": null}]}, "structure": {"cell": {"a": 6.441}, "sites": [["Mg", "4a", 0, 0, 0], ["Te", "4c", 0.25, 0.25, 0.25]], "relaxed_in": "r²SCAN+rVV10", "starting_structure": "a calculated one from the Open Quantum Materials Database"}, "ground_state": {"method": "r²SCAN+rVV10", "program": "our DFT code", "energy_above_hull_meV_per_atom": 0, "magnetic_order": "none"}, "notes_on_the_results": {"notes": ["VASP then ran HSE06 on four of the defect's structures and on the perfect cell, with the atoms held. Those are the states that were stable in r²SCAN or might become so, and the hybrid hasn't tested any other charge. The valence-band top is the perfect cell's highest level, moved by r²SCAN's step from its k-point to the true top, and the gap of 3.3 eV is HSE06's by our DFT code. These values leave out spin–orbit coupling, which narrows the ground state's gap by 0.26 eV.", "As the Fermi level rises through the gap, the defect's charge seems to go from +1 to 0, then −1. (+1/0) isn't settled: at a charge of 0, the study in r²SCAN, with self-interaction taken out, traps its electron, and the hybrid binds it less than that study does, and by under 0.6 eV if at all, on a structure from that study. Whatever that state's energy, the charges +1 and −1 cross 3.06 eV above the valence-band top and 0.27 eV below the conduction-band bottom, so the donor level is at least that deep. (0/−1) isn't settled: at a charge of 0, the study in r²SCAN, with self-interaction taken out, traps its electron, and the hybrid binds it less than that study does, and by under 0.6 eV if at all, on a structure from that study. The charge of −1 may not be stable at all, since the state at a charge of 0 may lie lower.", "Counting from the valence-band top, the study from r²SCAN+rVV10's energies, in the same gap, has (+1/0) at 2.48 eV. That study's energy at a charge of 0 isn't plain r²SCAN's, whose self-interaction tends to spread a carrier. The trapped electron's energy is taken from its orbital, as calculated in the same structure without that carrier.", "At a charge of +1, it has 4 Te at 3.06 Å, where Mg had 4 Te at 2.79 Å. At a charge of −1, it has 4 Te at 3.06 to 3.27 Å and 3 Mg at 3.59 to 3.71 Å, where Mg had 4 Te at 2.79 Å, and lies 0.4 Å off the site, and 3 Mg atoms have moved 0.7 to 0.9 Å towards the defect's site.", "With self-interaction taken out, the study in r²SCAN traps an electron 0.85 eV from the conduction-band bottom, at a charge of 0. Methods can differ by half an eV or more on such a carrier, even on one structure.", "These further numbers aren't settled. A state at a charge of 0 isn't counted, since a carrier is bound less than in r²SCAN with its self-interaction taken out. If it is counted, then by HSE06's own states, at +1, 0 and −1, (+1/0) lies 0.48 eV below the conduction-band bottom, and (0/−1) lies 0.07 eV below the conduction-band bottom.", "No starting structure put a second electron into the first one's distortion, so a state with two may lie lower than any here, which would deepen its level or add one.", "HSE06 often makes so wide a gap too narrow, by a few tenths of an eV or, in the widest, by over 2 eV, so levels may lie further from one edge or both than is given, and one just inside the true gap may be missed."]}, "run_times": {"this_property": ["Our DFT code, r²SCAN single point, 2 runs (2 atoms): 3 s (5×5×5 k-mesh) and 4 s (8×8×8 k-mesh) on 4 vCPUs (Intel Xeon).", "Our DFT code, r²SCAN single point with band energies, 3 runs (2 atoms): from 3 s (5×5×5 k-mesh, bands at 11 k-points) to 6 s (7×7×7 k-mesh, bands at 4 k-points) on 4 vCPUs, summing to 13 s.", "Our DFT code, HSE06 single point (2 atoms, 4×4×4 k-mesh): 6 s on 16 vCPUs (AMD EPYC).", "Our DFT code, r²SCAN DFPT Γ-point phonons, permittivity and Born charges with their ground state (2 atoms, 5×5×5 k-mesh, further k-points of its own for the field's response): 11 s on 4 vCPUs (AMD EPYC).", "pydefect, finite-size charge corrections, 26 runs: 2 to 3 s each on 4 vCPUs, summing to 57 s.", "Its runs, timed or not, include those on the perfect crystal, and the semilocal search for the defect's structures."]}}